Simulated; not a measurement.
{"formula": "Co7B3", "space_group": "P6_3mc", "property": "orbital make-up of the electronic states", "method": {"name": "r²SCAN, with Löwdin's projections of the states", "program": "our DFT code", "known_error": "In our tests on 61 crystals, our DFT code and VASP agreed within 0.05 eV on a centre and 1 point on a share nine times in ten, but another choice of orbitals often changes a share by 10 to 60% of itself, and typically moves a centre by 0.1 eV, or by 0.3 for an early metal's d and 0.7 for a metal's p."}, "notes": ["Our DFT code projects the states on free atoms' orbitals, made orthogonal by Löwdin's method, and our own script averages over energy, so counts and shares are approximate.", "A shell's centre is the mean energy of the middle 80% of its filled states, over all its element's atoms, and its marks are the means around their 10% and 90% points. Its count includes its share of the bonds, so a formally empty shell has one too.", "Energies are from the Fermi level, and states are counted down to −12 eV, or −17 for B 2p. A shell may have gaps between its marks, so its centre is a mean and needn't be a level. Weight in a distant band can pull a mark far out, and the centre too.", "Densities of states are of both spins, and are converged to about 5%, except beside narrow peaks and in dips. Those at the Fermi level are averaged over about 0.1 eV, so beside a steep edge they take in its tail.", "The rest of the states lies in shells that aren't named, such as most elements' outer s, or in no orbital, as between the atoms. Most metals' empty p shells aren't projected on, so their neighbours' counts and shares take in part of that weight.", "The remaining notes are on the crystal's structure and ground state.", "r²SCAN puts the magnetic metals Cr, Fe and Co too low in energy beside many of their compounds, so one that has been made can seem unstable, most of all where that element is among its competing phases.", "r²SCAN can give a metal moments that are too large, or that the real one lacks, and can choose the wrong order."], "structure": {"cell": {"a": 6.962, "c": 4.285}, "sites": [["Co", "2b", "1/3", "2/3", 0], ["Co", "6c", 0.1234, 0.8766, 0.2074], ["Co", "6c", 0.4596, 0.5404, 0.4911], ["B", "6c", 0.1882, 0.8118, 0.7694]], "relaxed_in": "r²SCAN", "starting_structure": "a guess, made by putting other elements into another crystal's structure, and relaxing or resizing it with learned potentials"}, "values": {"filled_shells": {"Co 3d": {"electrons_per_atom": 7.8, "centre_eV": -2.84, "lower_mark_eV": -5.3, "upper_mark_eV": -0.9}, "B 2p": {"electrons_per_atom": 2.8, "centre_eV": -4.97, "lower_mark_eV": -7.5, "upper_mark_eV": -2.1}}, "states_at_the_fermi_level_per_eV_per_atom": 0.5, "mean_states_per_eV_per_atom_in_ranges_from_the_fermi_level": {"−1.5 to 0 eV": 0.73, "−0.3 to 0 eV": 0.57, "0 to 0.3 eV": 0.66, "0 to 1.5 eV": 0.72}, "shares_at_the_fermi_level_percent": {"Co 3d": 85, "B 2p": 8, "the rest": 6}, "states_at_the_fermi_level_per_eV_per_atom_of_its_element": {"Co 3d": 0.61, "B 2p": 0.14}}, "ground_state": {"method": "r²SCAN", "program": "our DFT code", "energy_above_hull_meV_per_atom": 38, "magnetic_order": "ferromagnetic"}, "notes_on_the_results": {"notes": ["Within 1.5 eV of the Fermi level the density of states, per eV and atom and averaged over about 0.1 eV, is highest (1.10) at the lower end of that range. Within 1.5 eV of the Fermi level it is lowest (0.36) at the upper end of that range."]}, "run_times": {"this_property": ["Our DFT code, r²SCAN single point with density of states (20 atoms, 288 k-points, 1,815-point k-mesh for the density of states, spin-polarised): 2.3 min on 16 vCPUs (AMD EPYC)."]}}